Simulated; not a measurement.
{"formula": "K2RuCl6", "space_group": "C2/m", "property": "surface energy and band edges", "of": {"face": "(1 1 -1)", "termination": "KCl2, with Cl at 0.18 Å beneath it as cut"}, "method": {"name": "r²SCAN+rVV10 on a slab, with HSE06 for the band edges that are marked so", "program": "dft", "known_error": "Magnets with a gap are untested, and on ten faces of other crystals ionisation energies were on average 0.8 eV too low in r²SCAN and 0.4 eV off in HSE06, and up to 1.7 and 1.1 too low."}, "notes": ["The slab was started in the crystal's magnetic order, and no other was tried at the face.", "The moments are sizes, for each element's outermost atoms, however deep those lie. Each is within a sphere whose radius is about 0.4 of its atom's shortest bond, so a change in that bond at the face changes the value by that alone.", "The cut breaks 14.8 K–Cl (3.29 to 3.49 Å) bonds per nm², for the two new faces together.", "The slab's atoms weren't shaken in DFT, so any distortion that orders the orbitals at the face may have been missed. In our tests with a U on six faces whose ions have a choice of orbitals, shaking lowered two surface energies, by 12 and 23%.", "The slab is bare and stoichiometric. A learned potential (PET-OMat) chose its cut and starting positions, from which r²SCAN+rVV10 relaxed it, with its middle held. A reconstruction may have been missed.", "The remaining notes are on the crystal's structure and ground state.", "Without a U, the gap in r²SCAN+rVV10 of a compound with moments on an open d shell can be several times too narrow.", "r²SCAN+rVV10 can choose the wrong magnetic order, or give one to a crystal that really has none."], "caution": "The crystal's structure or ground state is in some doubt; see the notes after the results.", "structure": {"cell": {"a": 11.552, "b": 6.974, "c": 11.492, "beta": 104.25}, "sites": [["K", "4i", 0.1192, 0, 0.3707], ["K", "4i", 0.3785, 0, 0.1277], ["Ru", "4i", 0.2512, 0, 0.7492], ["Cl", "4i", 0.1099, 0, 0.8598], ["Cl", "4i", 0.3929, 0, 0.6398], ["Cl", "8j", 0.1411, 0.2623, 0.1239], ["Cl", "8j", 0.1429, 0.2375, 0.623]], "relaxed_in": "r²SCAN+rVV10", "starting_structure": "a calculated one from the Materials Project", "slab": {"atoms": 108, "thickness_A": 16.6, "surface_cell": {"a": 12.04, "b": 13.49, "gamma": 86.6}}}, "values": {"surface_energy_J_per_m2": 0.18, "ionisation_energy_eV": 5.92, "electron_affinity_eV": 5.54, "ionisation_energy_hse06_eV": 6.91, "electron_affinity_hse06_eV": 5.13, "gap_at_face_eV": 0.38, "tensile_surface_stress_averaged_over_directions_N_per_m": 0.1, "outer_atoms_move_out_from_slab_middle_A": {"Cl": 0.02, "K": -0.25}, "moment_within_spheres_of_topmost_atoms_μB": {"Ru": 1.33}, "their_moment_within_spheres_in_the_crystal_μB": {"Ru": 1.32}}, "ground_state": {"method": "r²SCAN+rVV10", "program": "dft", "energy_above_hull_meV_per_atom": 0, "magnetic_order": "antiferromagnetic"}, "notes_on_the_results": {"notes": ["The remaining notes are on the crystal's structure and ground state.", "The crystal's relaxation began in space group Fm-3m with 9 atoms in the primitive cell, and didn't keep that symmetry.", "The ground state leaves out spin–orbit coupling, which is strong on Ru, and can change or remove the moments, and with them the order and any gap."]}, "run_times": {"this_property": ["The learned potential PET-OMat, first guess at the structure, which DFT may not use (36 atoms): 8 s on 4 vCPUs (AMD EPYC).", "The learned potential PET-OMat, screening and relaxations of candidate slabs, 4 runs: from 2.1 min (at most 96 atoms, 1 face) to 6.3 min (at most 96 atoms, 7 faces) on 16 vCPUs, summing to 15 min.", "r²SCAN+rVV10 relaxation in a fixed cell, 6 runs (spin-polarised, cell with vacuum): from 64 s (36 atoms, 8 k-points, 4 steps) to 8.9 min (108 atoms, 4 k-points, 5 steps) on 16 vCPUs (AMD EPYC), summing to 24 min.", "r²SCAN+rVV10 single point, 12 runs (spin-polarised): from 29 s (36 atoms, 6 k-points, cell with vacuum) to 3.9 min (108 atoms, 9 k-points, cell with vacuum) on 16 vCPUs (AMD EPYC), summing to 25 min.", "r²SCAN+rVV10 single point with band energies, 5 runs (spin-polarised): from 22 s (36 atoms, 9 k-points, bands at 1 k-point) to 8.9 min (108 atoms, 9 k-points, bands at 14 k-points, cell with vacuum) on 16 vCPUs (AMD EPYC), summing to 18 min.", "HSE06 single point with band energies (36 atoms, 9 k-points, bands at 4 k-points, spin-polarised): 72 s on 32 vCPUs (AMD EPYC).", "HSE06 single point, 3 runs (spin-polarised, cell with vacuum): from 5.4 min (36 atoms, 6 k-points) to 16 min (72 atoms, 4 k-points) on 16 vCPUs, summing to 34 min.", "Together these used 32 vCPU-hours.", "These runs were for 3 cuts of its faces together."]}}